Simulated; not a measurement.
{"series": "Selective deposition: RuO₄ [ruthenium tetroxide], with no inhibitor, on two surfaces. The first is each member in turn, and the second is amorphous SiO₂ with 4.1 OH per nm²", "what_changes": "the first surface", "about": "These values are gathered from the members' own records, and the series may have further members that aren't given here. A pair of members is compared in the methods that have both. The methods disagree on it if two put it in opposite orders, each by more than any stated margin, and it's otherwise too close to tell if one is within that margin. Signs are counted likewise. A percentage is null where the mean size is within the margin. Agreement between methods doesn't show that they're right.", "quantities": [{"quantity": "the precursor's binding energy on the first clean surface less that on the second, in eV, which is negative where the first binds it more strongly", "methods_and_checks": ["Plane-wave PAW DFT, on periodic slabs. Learned potentials quenched any glass and proposed the poses and paths, and r²SCAN+rVV10 refined the lowest, so it gives the structures, bond lengths and charges. The other functionals' energies are single points on those structures, with hybrids only where the slab has a gap. A lower pose or path may exist, and only a few sorts of first reaction were searched. This method's transition states missed our check against measurements: r²SCAN+rVV10 put 18 of 19, mostly of small molecules on silicon and metals, lower against the gas than experiments do, and was off by 0.38 eV on average (76% of their mean size, or 3.7 decades in a rate at 250 °C), and rev-vdW-DF2 by 0.30 eV (59%). A second check judged r²SCAN+rVV10's mean errors by pass marks that we fixed beforehand. Its measurements are mostly of small molecules, and its desorptions mostly of weakly bound ones, near 200 K. The 55 free-energy barriers to desorption from metals were 22% off, mostly too high, which passes, but is no better than guessing one value for all (rev-vdW-DF2 was 30% off, mostly too low, and misses). Without Au and Ag r²SCAN+rVV10's error is 32%, which would miss. The 31 on bare oxides and graphite were 18% off, which passes (rev-vdW-DF2 was 29% off, and misses). The 20 prefactors of desorption were 1.5 decades off, mostly too high, which only just passes, but is no better than guessing one value for all. The 16 free-energy barriers to a first reaction on metals were 26% off, mostly too low, which misses (rev-vdW-DF2 was 26% off, mostly too low, and misses). The 14 free-energy barriers to a layer's decomposition on metals were 51% off, mostly too high, which misses, and is no better than guessing one value for all (rev-vdW-DF2 was 50% off, and misses). The worst was four times too high, in a perfect layer that left its fragments no free site, and 3 more layers gave no value. The 10 chances that a precursor reacts at a collision were 4.2 decades off, too high in 8, which misses, and is no better than guessing one value for all (rev-vdW-DF2 was 4.0 decades off, too high in 8, and misses). About half of those references are our estimates from the dose that saturates a face, whereas the calculation is for its best site. The 12 chances that H₂ or CH₄ reacts at a collision with a metal were 1.6 decades off, too high in 12, which passes (rev-vdW-DF2 was 1.0 decades off, too high in 10, and passes). The 43 full layers' densities were 27% off, which misses. On metals the outcome was right for 42 of 43 molecules that react on heating, and 18 of 27 that leave whole, which misses. Another 5 of its slowest cases hadn't ended. No rate was checked for a precursor of Mo, Ru or Hf, on a native oxide, or for any precursor on a layer. These are calculated steps on ideal slabs, and no forecast of whether or where a film grows, even where the methods agree. A rule that we built on such steps called 22 of 50 published cases of selective deposition rightly (44%), where always saying “no selectivity” gets 25."], "members": [{"member": "Cu(100), with half a layer of Cl in fourfold hollows (c(2×2))", "r²SCAN+rVV10": 0.28, "rev-vdW-DF2": 0.23, "optB88-vdW": 0.34}, {"member": "Cu₂O(100) with 5.6 bridging OH per nm² (a model of copper's native oxide)", "note": "Its binding on oxidised Cu has these doubts. In r²SCAN+rVV10 both the bound molecule and the face have gained spin, so an electron has probably moved between them, and the binding includes that. D3's coefficients for Ru switch near these structures, by a step of about 0.13 eV for each such atom, so HSE06-D3(BJ)'s values are less sure.", "r²SCAN+rVV10": -1.69, "rev-vdW-DF2": -0.99, "optB88-vdW": -0.96, "HSE06-D3(BJ)": -0.76}, {"member": "Ge(100)-(2×1), with one H on each dimer atom", "note": "Its binding on H-terminated Ge has these doubts. In r²SCAN+rVV10 the bound molecule closes the slab's gap, so part of an electron has probably moved between them, and the binding may depend more than usual on the cell and the functional. Our H-terminated Ge(100) is taken to keep all its H, but a dimer's loss of H₂ costs only 1.3 eV on average in r²SCAN+rVV10. So a hot face has some bare dimers, whose reactions are left out, and can outweigh those that are given.", "r²SCAN+rVV10": 0.04, "rev-vdW-DF2": -0.01, "optB88-vdW": 0.05, "HSE06-D3(BJ)": 0.15}, {"member": "Mo(110), with half a layer of O in threefold hollows (2×1)", "note": "Its binding on O-covered Mo has these doubts. The face has rearranged under the bound molecule, in that 2 of its Mo–O bonds parted. The binding includes that, and no barrier to it was searched for. The bound molecule has a bond far longer than in the gas (Ru–O, by 22%), so it's only loosely called whole.", "r²SCAN+rVV10": -6.54, "rev-vdW-DF2": -5.86, "optB88-vdW": -5.7}, {"member": "Ru(0001), with a full layer of H in fcc hollows", "note": "Its binding on H-covered Ru has these doubts. The face has rearranged under the bound molecule, in that 3 of its Ru–H bonds parted. The binding includes that, and no barrier to it was searched for. The search for poses also met a reacted state (RuO₄ → RuO₄(H)*, with what it took from the face in brackets) at about -2.2 eV in r²SCAN+rVV10, below the bound molecule and every product on the surface that is given. No path to it is given, so the molecule may be held more firmly than these values and rates suggest. A ligand's leaving with one of the face's H wasn't among the sorts that were searched, and its top might be lower.", "r²SCAN+rVV10": -0.43, "rev-vdW-DF2": -0.18, "optB88-vdW": -0.09}, {"member": "Ru(0001), with a quarter layer of O in hcp hollows (2×2)", "note": "Its binding on O-covered Ru has these doubts. The search for poses also met a reacted state (RuO₄ → RuO₂* + O* + O*) at about -4.7 eV in r²SCAN+rVV10, below the bound molecule and every product on the surface that is given. No path to it is given, so the molecule may be held more firmly than these values and rates suggest.", "r²SCAN+rVV10": -3.14, "rev-vdW-DF2": -2.62, "optB88-vdW": -2.46}, {"member": "Si(100)-(2×1), with one H on each dimer atom", "note": "Its binding on H-terminated Si has these doubts. The search for poses also met a reacted state (RuO₄ → Ru* + O* + O* + O* + O(H)*, with what it took from the face in brackets) at about -8.9 eV in r²SCAN+rVV10, below the bound molecule and every product on the surface that is given. No path to it is given, so the molecule may be held more firmly than these values and rates suggest. One of its paths starts from a minimum at about -4.6 eV in r²SCAN+rVV10, which lies below the bound molecule but wasn't counted as whole. A molecule that settles there is held more firmly, and may face higher barriers, than is given. D3's coefficients for Ru switch near these structures, by a step of about 0.08 eV for each such atom, so HSE06-D3(BJ)'s values are less sure. Our H-terminated Si(100) is taken to keep all its H, but a dimer's loss of H₂ costs only 2.2 eV on average in r²SCAN+rVV10. So a hot face has some bare dimers, whose reactions are left out, and can outweigh those that are given.", "r²SCAN+rVV10": 0.17, "rev-vdW-DF2": 0.06, "optB88-vdW": 0.15, "HSE06-D3(BJ)": 0.19}, {"member": "Si(100)-(2×1), with one NH₂ and one H on each dimer, and every NH₂ on the same side of the row", "note": "Its binding on nitrided Si has these doubts. In r²SCAN+rVV10 both the bound molecule and the face have gained spin, so an electron has probably moved between them, and the binding includes that. The search for poses also met a reacted state (RuO₄ → Ru* + O* + O* + O* + O*) at about -8.2 eV in r²SCAN+rVV10, below the bound molecule and every product on the surface that is given. No path to it is given, so the molecule may be held more firmly than these values and rates suggest. D3's coefficients for Ru switch near these structures, by a step of about 0.11 eV for each such atom, so HSE06-D3(BJ)'s values are less sure.", "r²SCAN+rVV10": -0.06, "rev-vdW-DF2": -0.18, "optB88-vdW": -0.09, "HSE06-D3(BJ)": 0.07}, {"member": "Si(100)-(2×1), with one OH and one H on each dimer, and every OH on the same side of the row", "note": "Its binding on hydroxylated Si has these doubts. In r²SCAN+rVV10 the bound molecule closes the slab's gap, so part of an electron has probably moved between them, and the binding may depend more than usual on the cell and the functional. The search for poses also met a reacted state (RuO₄ → RuO₂* + O* + O*) at about -7.9 eV in r²SCAN+rVV10, below the bound molecule and every product on the surface that is given. No path to it is given, so the molecule may be held more firmly than these values and rates suggest. One of its paths starts from a minimum at about -3.5 eV in r²SCAN+rVV10, which lies below the bound molecule but wasn't counted as whole. A molecule that settles there is held more firmly, and may face higher barriers, than is given. D3's coefficients for Ru switch near these structures, by a step of about 0.11 eV for each such atom, so HSE06-D3(BJ)'s values are less sure.", "r²SCAN+rVV10": -0.25, "rev-vdW-DF2": -0.19, "optB88-vdW": -0.11, "HSE06-D3(BJ)": -0.2}, {"member": "Si(110), with one H on each top Si atom", "note": "Its binding on H-terminated Si(110) has these doubts. In r²SCAN+rVV10 the bound molecule closes the slab's gap, so part of an electron has probably moved between them, and the binding may depend more than usual on the cell and the functional. The search for poses also met a reacted state (RuO₄ → RuO₃(H)* + O*, with what it took from the face in brackets) at about -5.8 eV in r²SCAN+rVV10, below the bound molecule and every product on the surface that is given. No path to it is given, so the molecule may be held more firmly than these values and rates suggest.", "r²SCAN+rVV10": 0.29, "rev-vdW-DF2": 0.18, "optB88-vdW": 0.3, "HSE06-D3(BJ)": 0.33}, {"member": "Si₀.₅Ge₀.₅(100), with OH on each dimer's Si and H on its Ge, on alternate sides of the row", "note": "Its binding on hydroxylated SiGe has these doubts. In r²SCAN+rVV10 the bound molecule closes the slab's gap, so part of an electron has probably moved between them, and the binding may depend more than usual on the cell and the functional. The search for poses also met a reacted state at about -5.9 eV in r²SCAN+rVV10, below the bound molecule and every product on the surface that is given. No path to it is given, so the molecule may be held more firmly than these values and rates suggest. D3's coefficients for Ru switch near these structures, by a step of about 0.12 eV for each such atom, so HSE06-D3(BJ)'s values are less sure.", "r²SCAN+rVV10": -0.19, "rev-vdW-DF2": -0.26, "optB88-vdW": -0.21, "HSE06-D3(BJ)": -0.02}, {"member": "Si₀.₅Ge₀.₅(100)-(2×1), with one H on each dimer atom", "note": "Its binding on H-terminated SiGe has these doubts. The search for poses also met a reacted state (RuO₄ → RuO₂* + O* + O*) at about -4.4 eV in r²SCAN+rVV10, below the bound molecule and every product on the surface that is given. No path to it is given, so the molecule may be held more firmly than these values and rates suggest. Our H-terminated SiGe(100) is taken to keep all its H, but a dimer's loss of H₂ costs only 1.7 eV on average in r²SCAN+rVV10. So a hot face has some bare dimers, whose reactions are left out, and can outweigh those that are given.", "r²SCAN+rVV10": 0.1, "rev-vdW-DF2": -0.01, "optB88-vdW": 0.07, "HSE06-D3(BJ)": 0.14}, {"member": "TiN(111), with a full layer of NH in the places of the next N", "note": "Its binding on NH-covered TiN has these doubts. The face has rearranged under the bound molecule, in that 3 of its Ti–N bonds parted. The binding includes that, and no barrier to it was searched for. The single point of the bound molecule has a force of 0.12 eV/Å, where the run that made its structure had 0.03.", "r²SCAN+rVV10": -2.15, "rev-vdW-DF2": -1.6, "optB88-vdW": -1.75}, {"member": "W(110), with half a layer of O in threefold hollows (2×1)", "note": "Its binding on O-covered W has these doubts. The face has rearranged under the bound molecule, in that 2 of its W–O bonds parted. The binding includes that, and no barrier to it was searched for. The bound molecule has a bond far longer than in the gas (Ru–O, by 25%), so it's only loosely called whole.", "r²SCAN+rVV10": -6.77, "rev-vdW-DF2": -5.99, "optB88-vdW": -5.84}, {"member": "a disordered RuO₂ layer on Ru(0001), with 3.8 OH per nm² (a model of ruthenium's native oxide)", "note": "Its binding on oxidised Ru has these doubts. The face has rearranged under the bound molecule, in that 2 of its Ru–O bonds parted. The binding includes that, and no barrier to it was searched for. The single point of the bound molecule has a force of 0.11 eV/Å, where the run that made its structure had 0.02. The program warned of the electronic state or energy of the bound molecule (lower energy magnetic state, misaligned moment).", "r²SCAN+rVV10": -1.87, "rev-vdW-DF2": -1.21, "optB88-vdW": -1.12}, {"member": "amorphous MoO₃ with 4.1 OH per nm² (a model of molybdenum's native oxide)", "note": "Its binding on oxidised Mo has these doubts. D3's coefficients for Mo switch near these structures, by a step of about 0.17 eV for each such atom, so HSE06-D3(BJ)'s values are less sure.", "r²SCAN+rVV10": 0.05, "rev-vdW-DF2": 0.14, "optB88-vdW": 0.16, "HSE06-D3(BJ)": 0.28, "ωB97M-V": 0.1}, {"member": "amorphous Si₃N₄ with 4.3 NH₂ and 4.3 NH per nm²", "note": "Its binding on Si₃N₄ has these doubts. In r²SCAN+rVV10 both the bound molecule and the face have gained spin, so an electron has probably moved between them, and the binding includes that. D3's coefficients for Ru switch near these structures, by a step of about 0.11 eV for each such atom, so HSE06-D3(BJ)'s values are less sure. The program warned of the electronic state or energy of the bound molecule (changed order).", "r²SCAN+rVV10": -0.38, "rev-vdW-DF2": -0.2, "optB88-vdW": -0.19, "HSE06-D3(BJ)": -0.09}, {"member": "amorphous WO₃ with 4.1 OH per nm² (a model of tungsten's native oxide)", "note": "Its binding on oxidised W has these doubts. D3's coefficients for W switch near these structures, by a step of about 0.13 eV for each such atom, so HSE06-D3(BJ)'s values are less sure.", "r²SCAN+rVV10": -0.05, "rev-vdW-DF2": 0.0, "optB88-vdW": 0.01, "HSE06-D3(BJ)": 0.12, "ωB97M-V": -0.03}, {"member": "bare C54-TiSi₂(001)", "note": "Its binding on TiSi₂(001) has these doubts. The face has rearranged under the bound molecule, in that 4 of its Si–Si and 2 of its Ti–Si bonds parted. The binding includes that, and no barrier to it was searched for. The bound molecule has a bond far longer than in the gas (Ru–O, by 21%), so it's only loosely called whole. One of its paths starts from a minimum at about -11.1 eV in r²SCAN+rVV10, which lies below the bound molecule but wasn't counted as whole. A molecule that settles there is held more firmly, and may face higher barriers, than is given.", "r²SCAN+rVV10": -6.84, "rev-vdW-DF2": -6.12, "optB88-vdW": -6.24}, {"member": "bare CoSi₂(111), ending in a Si–Co–Si trilayer", "note": "Its binding on CoSi₂(111) has these doubts. One of its paths starts from a minimum at about -7.3 eV in r²SCAN+rVV10, which lies below the bound molecule but wasn't counted as whole. A molecule that settles there is held more firmly, and may face higher barriers, than is given.", "r²SCAN+rVV10": -5.35, "rev-vdW-DF2": -4.48, "optB88-vdW": -4.42}, {"member": "bare Cu(100)", "r²SCAN+rVV10": -3.03, "rev-vdW-DF2": -2.14, "optB88-vdW": -2.06}, {"member": "bare Cu(110)", "r²SCAN+rVV10": -4.31, "optB88-vdW": -2.81}, {"member": "bare Ir(111)", "note": "Its binding on Ir(111) has these doubts. The search for poses also met a reacted state (RuO₄ → RuO₃* + O*) at about -3.7 eV in r²SCAN+rVV10, below the bound molecule and every product on the surface that is given. No path to it is given, so the molecule may be held more firmly than these values and rates suggest.", "r²SCAN+rVV10": -2.76, "rev-vdW-DF2": -2.32, "optB88-vdW": -2.13}, {"member": "bare Mo(110)", "note": "Its binding on Mo(110) has these doubts. No result was reached for scission of its Ru–O bond, which might be fast.", "r²SCAN+rVV10": -8.27, "rev-vdW-DF2": -7.61, "optB88-vdW": -7.49}, {"member": "bare NiSi(010), in the setting Pnma, whose b is the shortest axis", "note": "Its binding on NiSi(010) has these doubts. The bound molecule has a bond far longer than in the gas (Ru–O, by 23%), so it's only loosely called whole.", "r²SCAN+rVV10": -7.16, "rev-vdW-DF2": -6.24, "optB88-vdW": -6.16}, {"member": "bare Pt(111)", "note": "Its binding on Pt(111) has these doubts. The single point of the bound molecule has a force of 0.14 eV/Å, where the run that made its structure had 0.01. That run had no spin, and the single point has moments.", "r²SCAN+rVV10": -1.72, "rev-vdW-DF2": -1.27, "optB88-vdW": -1.11}, {"member": "bare Rh(111)", "note": "Its binding on Rh(111) has these doubts. The bound molecule has a bond far longer than in the gas (Ru–O, by 21%), so it's only loosely called whole.", "r²SCAN+rVV10": -2.88, "rev-vdW-DF2": -2.29, "optB88-vdW": -2.09}, {"member": "bare Ru(0001)", "note": "Its binding on Ru(0001) has these doubts. The search for poses also met a reacted state (RuO₄ → RuO₂* + O* + O*) at about -6.7 eV in r²SCAN+rVV10, below the bound molecule and every product on the surface that is given. No path to it is given, so the molecule may be held more firmly than these values and rates suggest. One of its paths starts from a minimum at about -5.3 eV in r²SCAN+rVV10, which lies below the bound molecule but wasn't counted as whole. A molecule that settles there is held more firmly, and may face higher barriers, than is given.", "r²SCAN+rVV10": -4.12, "rev-vdW-DF2": -3.59, "optB88-vdW": -3.45}, {"member": "bare Ru(10-10)", "note": "Its binding on Ru(10-10) has these doubts. The bound molecule has a bond far longer than in the gas (Ru–O, by 23%), so it's only loosely called whole.", "r²SCAN+rVV10": -7.12, "rev-vdW-DF2": -6.64, "optB88-vdW": -6.41}, {"member": "bare TiC(100)", "note": "Its binding on TiC(100) has these doubts. The single point of the bound molecule has a force of 0.15 eV/Å, where the run that made its structure had 0.02. That run had no spin, and the single point has moments.", "r²SCAN+rVV10": -3.77, "rev-vdW-DF2": -3.43, "optB88-vdW": -3.43}, {"member": "bare TiN(100)", "note": "Its binding on TiN(100) has these doubts. The bound molecule has a bond far longer than in the gas (Ru–O, by 22%), so it's only loosely called whole.", "r²SCAN+rVV10": -8.11, "rev-vdW-DF2": -6.79, "optB88-vdW": -7.02}, {"member": "bare W(110)", "note": "Its binding on W(110) has these doubts. The search for poses also met a reacted state (RuO₄ → RuO₂* + O* + O*) at about -11.9 eV in r²SCAN+rVV10, below the bound molecule and every product on the surface that is given. No path to it is given, so the molecule may be held more firmly than these values and rates suggest.", "r²SCAN+rVV10": -8.99, "rev-vdW-DF2": -8.17, "optB88-vdW": -8.02}, {"member": "bare WC(0001), ending in W", "note": "Its binding on WC(0001) has these doubts. The bound molecule has a bond far longer than in the gas (Ru–O, by 23%), so it's only loosely called whole. The search for poses also met a reacted state (RuO₄ → Ru* + O* + O* + O* + O*) at about -15.2 eV in r²SCAN+rVV10, below the bound molecule and every product on the surface that is given. No path to it is given, so the molecule may be held more firmly than these values and rates suggest.", "r²SCAN+rVV10": -7.04, "rev-vdW-DF2": -6.69, "optB88-vdW": -6.61}, {"member": "bare cubic TaN(100), distorted", "note": "Its binding on TaN(100) has these doubts. The bound molecule has a bond far longer than in the gas (Ru–O, by 24%), so it's only loosely called whole. The single point of the bound molecule, whose energy is the one used, lies 0.07 eV below the run that made its structure, so the two are probably in different electronic states. Our TaN(100) has only three planes, which may be too few. ", "r²SCAN+rVV10": -11.46, "rev-vdW-DF2": -10.19, "optB88-vdW": -10.54}, {"member": "bare tetragonal W₂N(001), of the β-Mo₂N type", "r²SCAN+rVV10": -10.82, "rev-vdW-DF2": -9.61, "optB88-vdW": -9.55}, {"member": "wurtzite CoO(0001) with 5.7 bridging OH per nm² (a model of cobalt's native oxide)", "note": "Its binding on oxidised Co has these doubts. The face has rearranged under the bound molecule, in that 1 of its Co–O bonds parted. The binding includes that, and no barrier to it was searched for. In r²SCAN+rVV10 the bound molecule closes the slab's gap, so part of an electron has probably moved between them, and the binding may depend more than usual on the cell and the functional. D3's coefficients for Ru switch near these structures, by a step of about 0.11 eV for each such atom, so HSE06-D3(BJ)'s values are less sure. The program warned of the electronic state or energy of the bound molecule (unconfirmed state). On the cobalt oxide, rev-vdW-DF2 and optB88-vdW nearly close the slab's gap (to 0.1 and 0.2 eV, against 0.9 in r²SCAN+rVV10 and 2.6 in HSE06-D3(BJ)), so their values there deserve less trust. For two layers' loss by heat they put the products 0.4 to 1.1 eV (18 to 36%) below r²SCAN+rVV10's, where HSE06-D3(BJ) put them 0.3 eV above.", "r²SCAN+rVV10": -3.15, "rev-vdW-DF2": -3.3, "optB88-vdW": -3.28, "HSE06-D3(BJ)": -0.82}, {"member": "θ-TaN(0001), with a full layer of NH in the places of the next N", "note": "Its binding on NH-covered TaN has these doubts. The face has rearranged under the bound molecule, in that 3 of its Ta–N bonds parted. The binding includes that, and no barrier to it was searched for.", "r²SCAN+rVV10": -2.58, "rev-vdW-DF2": -1.79, "optB88-vdW": -2.03}]}]}